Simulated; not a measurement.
{"property": "capture of carriers at a defect's level", "host": "cuprite Cu₂O", "formula": "Cu2O", "space_group": "Pn-3m", "defect": "Cl on a site of O", "symbol": "Cl_O", "level": "(+1/0)", "series": ["Capture at the levels of Cl_O in cuprite Cu₂O", "Capture at the (+1/0) level of Cl_O in cuprite Cu₂O, alone and with a neighbouring defect", "Capture at the (+1/0) level of defects on a site of O in cuprite Cu₂O", "Capture at the (+1/0) level of Cl on an anion's site, in several hosts"], "method": "Every value is calculated by DFT, and not measured, in our plane-wave PAW DFT code. Each is under its method's name: the screened hybrid HSE06; DD-r²SCAN, which is r²SCAN with a share of 1/ε∞ = 0.156 of unscreened exact exchange; the middle-range hybrid HISS; or plain r²SCAN, whose gap is too narrow. The cell has 120 sites, on r²SCAN's lattice, with one mean-value k-point and smooth cutoffs centred on 510 eV (HSE06 and HISS) and 540 eV (DD-r²SCAN and r²SCAN). Each charge's start came from a search of many sites, shapes and spins in r²SCAN and HSE06, on an earlier build. HSE06 relaxed those starts. To find two states that a downhill path joins, one charge's structure is then given the other charge and relaxed. Each method relaxed both states at those spins, and followed each along the line through the minima, with closed shells kept unpolarised. Lower electronic states were searched for at both minima's structures, and not at the other points. The points take a looser SCF tolerance than the default, which moved a test's energy by under 0.2 meV. Where the carrier leaves its orbital on the defect, the difference of the two curves is extended as a straight line. Levels have Kumagai and Oba's correction (Phys. Rev. B 89, 195205), and count from that method's own band edges. The ions beyond the cell are added, as a second vibration that a point charge displaces, to the relaxation energies, Huang–Rhys factors, light, barriers and cross-sections. Cross-sections follow Alkauskas, Yan and Van de Walle (Phys. Rev. B 90, 075202), on each method's anharmonic curves. All take HSE06's electron–phonon coupling with the bands within 26 meV of the edge, uncorrected for the cell's charge, and a point charge's Sommerfeld factor at HSE06's harmonic mean mass. That analysis is by our own code. There is no spin–orbit coupling, dispersion term, vibrational entropy or narrowing of the gap by vibrations.", "lab_check": {"result": "This kind missed most of the marks that were set before it was compared with measurements. Only its levels passed. The figures are HSE06's, mostly for Si, Ge and GaN, and no gate oxide or silicon nitride was checked.", "levels": "Passed in HSE06 and DD-r²SCAN, and missed in the other two. 55 of 57 were found, and missed by 0.13 eV on average (10% of the gap), and by up to 0.67. DD-r²SCAN's missed by 0.13, HISS's by 0.18 and r²SCAN's by 0.28. Differences within a host missed by 0.14 eV, which is 90% of their mean size, though those over 0.2 eV had the right sign in 93% of pairs. The only three in oxides (Ga₂O₃ and ZnO) were all about 0.4 eV too shallow (34 to 71% of their depth). HSE06's gaps of GaN and AlN are 8% too narrow, and the other hybrids' 5 to 16% too wide. Oxides' gaps may be further off.", "relaxation_energies": "Missed. 20 were too large by 0.17 eV on average (53% of the measured mean), as an offset and not a factor, and the other hybrids' were larger still. In GaN about 0.07 eV of that comes from how the measured ones are defined. Changes within a host were good to 28%, and those over 0.1 eV had the right sign in 96% of pairs. Ten phonon energies were 37% too low, largely as they leave out the ions beyond the cell.", "light": "Missed. All 16 energies were too low, by 0.45 eV on average (17%; DD-r²SCAN's missed by 12% and HISS's by 11%) and by up to 1.3 in ZnO, though changes over 0.2 eV within a host all had the right sign. Ten widths in GaN were within 11% on average, but their order was unreliable.", "cross_sections": "Missed badly. 30 of 44 got a value. The 16 that release under three times their relaxation energy were off by a median factor of 10, and by up to 10⁵. The other 14 were off by a median factor of about 6,000, and by up to 10¹⁰ or more, nearly all too low, as were all 7 at attractive centres.", "barriers": "Missed. The cross-sections' own had a value for only 11, which missed by 0.02 eV on average, or as much as their size. Of the 16 classical barriers on the curves, 8 were under 0.1 eV, and the rest were 0.12 to 2.3 eV. So a high barrier or a small cross-section here doesn't show that the real capture is slow."}, "known_error": "A random sample, of 69 levels of 25 defects, was repeated in HSE06 in a cell about twice as large, at one k-point. In gaps over 2 eV the levels moved by 0.3% of the gap on average, the relaxation energies by 1.5% of their mean and the barriers by 5% of theirs. In narrower gaps those were 1.3%, 7% and 27%, the last mostly in a few cases. Cross-sections typically moved under twofold, but at worst by over 10⁵ (in Ge). By the later, fuller set of those repeats, about one in nine distances between the minima, and one in seven Huang–Rhys factors, moved by 10% or more. Searching 26 crossings in all coordinates changed their barriers by about 20% of their mean, and lowered 5 by over 0.1 eV. In a small cell, VASP's HSE06 repeated 172 sums of the two relaxation energies to 0.3% of their mean in the wider gaps, and to 0.5% in the narrower. In one more it ended in another electronic state, and was 55% higher. A barrier that rests on an extended curve is rough. Searching 61 defects again, with three times the random moves, found a lower state at 7 of their 183 stable charges (4%).", "definitions": "Q is the mass-weighted distance along the straight line from the higher charge's minimum (x = 0) to the lower's (x = 1). A charge's relaxation energy is its energy at the other's structure above its own minimum. Its phonon energy is from the cell's curvature along Q about that minimum, and its Huang–Rhys factor counts the phonons in its relaxation. A barrier on the curves is the least classical energy at which the two states meet, with the carrier at its band's edge. Tunnelling or a crossing off the line can make a real activation energy far lower, and a repulsive centre's field adds to it. Marcus's is (released − λ)²/4λ, for the mean relaxation energy λ, where the two are within twofold. A capture is inverted if it releases more than the final charge's relaxation energy. Light's energies are vertical ones, between the level and that band's edge. They're given where they lie in the gap and both charges keep the carrier on the defect, and don't show that it glows. A width is at half height, for a Gaussian. It takes one vibration along the line for all those in the cell, and so is narrower than they would give wherever soft and stiff ones both take part. A cross-section is for direct capture by many phonons alone, into one final structure, and is the coefficient over √(3kT/m), with the density-of-states mass. It leaves out capture through excited or hydrogen-like states, other vibrations, Auger capture and light, so a real one can be far larger. The carrier is taken to be in its band, though many oxides trap holes by themselves. A host's atom between the sites, with an empty site beside it, has sometimes just swung aside by about 1 Å, with its bonds whole. A small v is a vacancy.", "notes_with_values_in_HSE06_unless_they_name_another_method": ["Some of these results are doubtful; see the notes after them."], "band_gap_eV": {"HSE06": 2.03, "DD-r²SCAN": 2.14, "HISS": 2.86, "r²SCAN": 0.79}, "level_above_valence_band_eV": {"HSE06": 1.37, "DD-r²SCAN": 1.27, "HISS": 2.24, "r²SCAN": -0.01}, "distance_between_the_minima_u½Å": {"HSE06": 16.79, "DD-r²SCAN": 17.31, "HISS": 15.84, "r²SCAN": 19.11}, "longest_move_of_an_atom_Å": {"HSE06": 1.17, "DD-r²SCAN": 1.16, "HISS": 1.1, "r²SCAN": 1.24}, "part_of_each_relaxation_energy_from_ions_beyond_the_cell_eV": 0.03, "states": [{"charge": 1, "net_spin_μB": 0, "structure_in_HSE06": "One Cl lies on a 4-fold site of O, with 4 Cu at 2.13 Å.", "relaxation_energy_eV": {"HSE06": 0.95, "DD-r²SCAN": 0.86, "HISS": 1.44, "r²SCAN": 0.13}, "phonon_energy_meV": {"HSE06": 15, "DD-r²SCAN": 14, "HISS": 15, "r²SCAN": 15}, "Huang_Rhys_factor": {"HSE06": 61.0, "DD-r²SCAN": 58.0, "HISS": 95.0, "r²SCAN": 6.8}}, {"charge": 0, "net_spin_μB": 1, "structure_in_HSE06": "One Cl lies between the sites, with 5 Cu at 2.19 to 2.79 Å. A 4-fold site of O is empty, 1.17 Å from the Cl. Of the host's other atoms, these have drawn together: Cu–Cu from 3.00 to 2.45 Å, Cu–Cu from 3.00 to 2.45 Å, Cu–Cu from 3.00 to 2.51 Å and Cu–Cu from 3.00 to 2.45 Å.", "relaxation_is_a_rough_one_from_an_extended_curve_in": "HSE06, DD-r²SCAN, HISS and r²SCAN", "relaxation_energy_eV": {"HSE06": 1.24, "DD-r²SCAN": 1.31, "HISS": 1.04, "r²SCAN": 1.42}, "phonon_energy_meV": {"HSE06": 17, "DD-r²SCAN": 17, "HISS": 16, "r²SCAN": 18}, "Huang_Rhys_factor": {"HSE06": 70.0, "DD-r²SCAN": 74.0, "HISS": 62.0, "r²SCAN": 79.0}}], "electron_capture": {"reaction": "Cl_O(+1) + e⁻ → Cl_O(0)", "centre": "attractive", "energy_released_eV": {"HSE06": 0.67, "DD-r²SCAN": 0.87, "HISS": 0.61, "r²SCAN": 0.8}, "barrier_rests_on_an_extended_curve_in": "HSE06, DD-r²SCAN, HISS and r²SCAN", "barrier_on_the_curves_eV": {"HISS": "0.2 to 0.3, by where the extension begins"}, "Marcus's_barrier_eV": {"HSE06": 0.04, "DD-r²SCAN": 0.01, "HISS": 0.08}, "absorbed_light_that_frees_the_carrier_eV": {"HSE06": 1.62, "DD-r²SCAN": 1.74, "HISS": 2.05}, "doubts_on_the_cross_section": "An attractive centre often captures much faster through its hydrogen-like states.", "direct_multiphonon_cross_section_at_300_K_cm²": {"HSE06": 4.1e-19, "DD-r²SCAN": 2.9e-16}, "its_range_among_the_hybrids_in_decades": 2.8, "in_HSE06": {"coupling_eV_per_u½Å": 0.025, "coupling_taken_at": "Cl_O(0)", "Sommerfeld_factor_at_300_K": 21.0, "coefficient_at_300_K_cm³_per_s": 5.2e-12, "cross_section_cm²": {"150 K": "under 1e-24", "450 K": 6.6e-17}, "its_activation_energy_near_300_K_eV": 0.4}}, "hole_capture": {"reaction": "Cl_O(0) + h⁺ → Cl_O(+1)", "centre": "neutral", "energy_released_eV": {"HSE06": 1.37, "DD-r²SCAN": 1.27, "HISS": 2.24, "r²SCAN": -0.01}, "barrier_on_the_curves_eV": {"r²SCAN": 0.07}, "Marcus's_barrier_eV": {"HSE06": 0.02, "DD-r²SCAN": 0.01, "HISS": 0.2}, "emitted_light_eV": {"HSE06": 0.42, "DD-r²SCAN": 0.41, "HISS": 0.8}, "its_width_at_0_K_eV": {"HSE06": 0.15, "DD-r²SCAN": 0.15, "HISS": 0.17}, "doubts_on_the_cross_section": "In HSE06 and DD-r²SCAN the curves cross close to the minimum at which the coupling was taken, where a coupling that is linear in the move vanishes, so the cross-section may be off tenfold or more, mostly by being too small.", "direct_multiphonon_cross_section_at_300_K_cm²": {"HSE06": 5.8e-20, "DD-r²SCAN": 5.1e-20, "HISS": 1.5e-24}, "its_range_among_the_hybrids_in_decades": 4.6, "in_HSE06": {"coupling_eV_per_u½Å": 0.0036, "coupling_taken_at": "Cl_O(0)", "Sommerfeld_factor_at_300_K": 1.0, "coefficient_at_300_K_cm³_per_s": 5e-13, "cross_section_cm²": {"150 K": 1.5e-20, "450 K": 1.9e-19}, "its_activation_energy_near_300_K_eV": 0.07}}, "agreement_between_methods": {"the_level_lies": {"in the gap's upper half": "HSE06, DD-r²SCAN and HISS", "outside the gap": "r²SCAN"}, "the_lower_barrier_on_the_curves_is": {"neither, within 0.05 eV or both too high": "HSE06", "the electron's": "DD-r²SCAN", "the hole's": "r²SCAN"}, "the_electron's_capture_is": {"not inverted": "HSE06, DD-r²SCAN, HISS and r²SCAN"}, "the_hole's_capture_is": {"inverted": "HSE06, DD-r²SCAN and HISS", "not inverted": "r²SCAN"}, "range_of_λ_among_the_hybrids_as_percent_of_its_mean": 13}, "atoms_in_HSE06": {"orbital_that_takes_the_carrier": "By Löwdin's projections at x = 0.5 and one k-point, which can make like atoms differ, it has 18% on Cu4 (mostly s), 7% on Cu5 (mostly d), 7% on Cu6 (mostly d), 7% on Cu2 (mostly s), 6% on Cu3 (mostly s) and 6% on Cl1 (mostly p), and 9% on the half of the atoms that is furthest from the defect.", "bonds_and_near_distances_that_change_most_Å_from_+1_to_0": ["Cu4–Cu3 3.488 → 2.447", "Cu4–Cu2 3.481 → 2.453", "Cu2–Cu3 3.487 → 2.535", "Cu4–Cl1 2.134 → 3.061", "Cu7–Cl1 3.518 → 2.743", "Cu8–Cl1 3.521 → 2.785"], "columns": "atom | place at x = 0, in Å from the defect's middle | move to x = 1, in Å | moments at x = 0 and 1, in μB | Bader charges likewise", "nearest_atoms": ["Cl1 | 0.00 0.00 0.00 | -0.87 0.12 0.77 | 0.00 0.08 | -0.55 -0.62", "Cu1 | -1.24 -1.26 1.20 | 0.27 -0.77 -0.03 | 0.00 0.01 | 0.54 0.47", "Cu2 | -1.24 1.25 -1.20 | 0.73 -0.20 -0.13 | 0.00 0.07 | 0.54 0.39", "Cu3 | 1.23 1.20 1.27 | 0.04 -0.16 -0.78 | 0.00 0.07 | 0.54 0.39", "Cu4 | 1.23 -1.20 -1.27 | 0.03 0.56 -0.02 | 0.00 0.07 | 0.54 0.27", "Cu5 | 3.18 1.05 -1.05 | 0.01 0.09 -0.08 | 0.00 0.19 | 0.59 0.60", "Cu6 | 1.04 1.05 -3.19 | 0.10 0.09 -0.03 | 0.00 0.19 | 0.59 0.60", "Cu7 | -3.19 1.05 1.05 | -0.17 0.14 0.14 | 0.00 0.01 | 0.59 0.61", "Cu8 | -1.05 1.05 3.19 | -0.17 0.12 0.13 | 0.00 0.01 | 0.59 0.61"]}, "curves_in_HSE06": {"columns": "x | Q in u½Å | the cell's energy in eV above its own minimum, of Cl_O(+1) | of Cl_O(0). Brackets mark a point that the curve leaves out, as one charge's electrons are changing their state there or before it, and a dash one that wasn't obtained.", "points": ["-0.57 | -9.57 | 2.552 | –", "-0.40 | -6.75 | 1.368 | (1.654)", "-0.26 | -4.35 | 0.592 | (1.040)", "-0.14 | -2.29 | 0.166 | (0.691)", "0.00 | 0.00 | 0.000 | (0.555)", "0.10 | 1.68 | 0.079 | (0.631)", "0.20 | 3.36 | 0.279 | (0.808)", "0.30 | 5.04 | 0.523 | (1.004)", "0.40 | 6.72 | 0.732 | (1.116)", "0.50 | 8.40 | 0.856 | 1.072", "0.60 | 10.08 | 0.885 | 0.882", "0.70 | 11.76 | 0.848 | 0.605", "0.80 | 13.43 | 0.798 | 0.316", "0.90 | 15.11 | 0.799 | 0.090", "1.00 | 16.79 | 0.917 | 0.000", "1.13 | 18.95 | 1.342 | 0.190", "1.22 | 20.55 | 1.933 | 0.632", "1.32 | 22.19 | 2.865 | 1.438", "1.41 | 23.76 | 4.168 | 2.650"]}, "host_crystal": {"primitive_cell_Å": ["4.2470 0.0000 0.0000", "0.0000 4.2470 0.0000", "0.0000 0.0000 4.2470"], "supercell_matrix": [[-2, 1, 2], [2, -2, 1], [2, 1, 2]], "nearest_image_Å": 12.7, "means_over_directions_in_HSE06": {"optical_permittivity": 6.43, "static_permittivity": 7.32, "mean_longitudinal_optical_phonon_meV": 73}, "masses_of_one_band_and_valley_in_HSE06": {"electron": {"density_of_states": 0.86, "harmonic_mean": 0.86}, "hole": {"density_of_states": 1.9, "harmonic_mean": 0.49}}}, "notes_on_the_results": {"notes_with_values_in_HSE06_unless_they_name_another_method": ["In Cl_O(0), Cl has left its site.", "Cl_O(0) is never the lowest charge (a negative U), by at least 0.09 eV: +1 and -1 are equal at 1.27 eV from the valence band's edge.", "In HSE06 and HISS an atom moves by over 0.6 Å, so one straight vibration describes the change only roughly.", "In DD-r²SCAN and r²SCAN a curve has a hump between the minima, so the straight line is a poor path, and its barriers, phonon energies and cross-sections may be far off.", "In r²SCAN an atom ended over 0.25 Å from its start, so the values are for another structure than HSE06's.", "In r²SCAN the level lies outside the gap, so one of the two charges would give up its carrier to a band."]}, "run_times": ["HSE06 relaxation and search for lower electronic states in our DFT code, 3 runs (120 atoms): 26 to 30 s each on one H100.", "HSE06 in our DFT code: both charges' relaxations, the points of both curves, and the searches for lower electronic states (120 atoms): 239 s on one H100.", "HSE06 relaxation of the perfect supercell, and band edges in the primitive cell, in our DFT code (120 atoms): 11 s on one H100.", "HSE06 electron–phonon couplings with the band edges in our DFT code (120 atoms): 99 s on one H100.", "DD-r²SCAN in our DFT code: both charges' relaxations, the points of both curves, and the searches for lower electronic states (120 atoms): 291 s on one H100.", "DD-r²SCAN relaxation of the perfect supercell, and band edges in the primitive cell, in our DFT code (120 atoms): 13 s on one H100.", "HISS in our DFT code: both charges' relaxations, the points of both curves, and the searches for lower electronic states (120 atoms): 285 s on one H100.", "HISS relaxation of the perfect supercell, and band edges in the primitive cell, in our DFT code (120 atoms): 23 s on one H100.", "r²SCAN in our DFT code: both charges' relaxations, the points of both curves, and the searches for lower electronic states (120 atoms): 1,363 s on 32 vCPUs (AMD EPYC 9755).", "r²SCAN relaxation of the perfect supercell, and band edges in the primitive cell, in our DFT code (120 atoms): 19 s on 32 vCPUs (AMD EPYC)."]}